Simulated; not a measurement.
{"formula": "ScMoRh6", "space_group": "P4/mmm", "property": "electric field gradients and quadrupole couplings", "method": {"name": "r²SCAN", "program": "dft", "known_error": "In our tests on 74 crystals, 83 quadrupole couplings of various elements lay typically 10% from the measured ones, and within 25% four times in five, though small ones can be far off."}, "notes": ["The gradients are for atoms at rest. Vzz is the tensor's principal value of largest size. A coupling is the size of eQVzz/h, for the isotope's tabulated quadrupole moment Q (Stone, IAEA, INDC(NDS)-0833, 2021). A site's number counts its element's sites in the structure's order."], "caution": "Some of these results are doubtful; see the notes after them.", "values": {"sites": {"Sc": {"Vzz_1e21_V_per_m2": 0.24, "asymmetry": 0.0, "Vzz_axis": "along c", "isotope": "45Sc", "quadrupole_coupling_size_MHz": 1.27, "highest_NQR_line_MHz": 0.273}, "Mo": {"Vzz_1e21_V_per_m2": 0.14, "asymmetry": 0.0, "isotope": "95Mo", "quadrupole_coupling_size_MHz": 0.073, "highest_NQR_line_MHz": 0.022}, "Rh1": {"Vzz_1e21_V_per_m2": -2.91, "asymmetry": 0.06}, "Rh2": {"Vzz_1e21_V_per_m2": -4.05, "asymmetry": 0.13}}}, "structure": {"cell": {"a": 5.461, "c": 3.852}, "sites": [["Sc", "1a", 0, 0, 0], ["Mo", "1c", 0.5, 0.5, 0], ["Rh", "2f", 0, 0.5, 0], ["Rh", "4k", 0.2574, 0.2574, 0.5]], "relaxed_in": "r²SCAN", "starting_structure": "a calculated one from the Alexandria database"}, "ground_state": {"method": "r²SCAN", "program": "dft", "energy_above_hull_meV_per_atom": 0, "magnetic_order": "none"}, "notes_on_the_results": {"notes": ["At Mo, Rh1 and Rh2, a coarser mesh of k-points may change the gradient by up to a quarter, or by 0.04 × 10²¹ V/m² where it is small."]}, "run_times": {"this_property": ["r²SCAN single point with electric field gradients (8 atoms, 3,388 k-points): 16 s on 16 vCPUs (AMD EPYC).", "r²SCAN single point with electric field gradients (8 atoms, 1,620 k-points): 24 s on 4 vCPUs (AMD EPYC).", "Together these used 5.9 vCPU-minutes."]}}